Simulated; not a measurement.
{"formula": "Sc5Ni2Ge", "space_group": "I4/mcm", "property": "magnetic ground state among collinear orders", "method": {"name": "r²SCAN", "program": "dft", "known_error": "On metals of V to Ni other than oxides and halides in our tests, it told rightly whether a magnet has a net moment or is an antiferromagnet in 82 of 96, made strong magnets' net moments 14% too large on average, and gave moments to 13 of 22 that have no magnetic order. Its competing phases and elements may have used any of our builds. Put on one zero, their energies agreed within 0.13 meV per atom in nine of ten, but about one magnetic run in fifty ended in another state."}, "structure": {"cell": {"a": 7.024, "c": 12.133}, "sites": [["Sc", "4c", 0, 0, 0], ["Sc", "16l", 0.16, 0.66, 0.1427], ["Ni", "8h", 0.3716, 0.8716, 0], ["Ge", "4a", 0, 0, 0.25]], "relaxed_in": "r²SCAN", "starting_structure": "a calculated one from the Alexandria database"}, "values": {"magnetic_order": "none", "kind_of_order_is_decided_in_this_method": true, "net_moment_μB_per_formula_unit": 0.0}, "ground_state": {"method": "r²SCAN", "program": "dft", "energy_above_hull_meV_per_atom": 34}, "notes_on_the_results": {"notes": ["No lower state came from starting with parallel or opposed spins."]}}